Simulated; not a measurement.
{"formula": "RhPdP", "space_group": "Pnma", "property": "surface energy and work function", "of": {"face": "(1 0 1)", "termination": "Pd, with P at 0.21 Å beneath it as cut"}, "method": {"name": "r²SCAN on a slab", "program": "dft", "known_error": "In our r²SCAN tests, work functions were 0.2 eV too low on average and up to 0.7 (37 faces of 16 crystals), and five elements' mean surface energies within 21% of measurement; compounds' are untested."}, "notes": ["The surface stress is rough: in our test on one face of a metal, it went from 0.8 to 1.9 N/m with the mesh and the thickness.", "The cut breaks 17.1 Pd–P (2.39 to 2.77 Å), 17.1 Rh–Pd (2.84 to 3.06 Å), 11.4 Pd–Pd (2.85 Å) and 5.7 Rh–P (2.27 Å) bonds per nm², for the two new faces together.", "The slab is bare and stoichiometric. A learned potential (PET-OMat) chose its cut and starting positions, from which r²SCAN relaxed it. A reconstruction may have been missed, and no other thickness was tried."], "caution": "The crystal's structure or ground state is in some doubt; see the notes after the results.", "values": {"surface_energy_J_per_m2": 1.49, "work_function_eV": 4.77, "tensile_surface_stress_averaged_over_directions_N_per_m": 0.8, "outer_atoms_move_out_from_slab_middle_A": {"Pd": -0.18}}, "structure": {"cell": {"a": 6.507, "b": 3.712, "c": 6.85}, "sites": [["Rh", "4c", 0.1383, 0.25, 0.0793], ["Pd", "4c", 0.0398, 0.25, 0.6529], ["P", "4c", 0.2745, 0.25, 0.3836]], "relaxed_in": "r²SCAN", "starting_structure": "a guess, made by putting other elements into another crystal's structure, and relaxing or resizing it with learned potentials", "slab": {"atoms": 36, "thickness_A": 14.2, "surface_cell": {"a": 3.71, "b": 9.45, "gamma": 90.0}}}, "ground_state": {"method": "r²SCAN", "program": "dft", "energy_above_hull_meV_per_atom": 0, "magnetic_order": "none"}, "notes_on_the_results": {"notes": ["The remaining notes are on the crystal's structure and ground state.", "Learned potentials relaxed some other structures of this formula and put them higher, and DFT didn't calculate them, so one may still be lower."]}, "run_times": {"this_property": ["The learned potential PET-OMat, first guess at the structure, which DFT may not use (12 atoms): 7 s on 4 vCPUs (AMD EPYC).", "The learned potential PET-OMat, screening and relaxations of candidate slabs, 4 runs (at most 112 atoms): from 48 s (1 face) to 4.1 min (13 faces) on 16 vCPUs, summing to 6.5 min.", "r²SCAN relaxation in a fixed cell, 3 runs (cell with vacuum): from 22 s (24 atoms, 60 k-points, 4 steps) to 28 s (24 atoms, 60 k-points, 6 steps) on 16 vCPUs (AMD EPYC), summing to 76 s.", "r²SCAN single point, 6 runs: from 10 s (12 atoms, 1,350 k-points) to 29 s (36 atoms, 90 k-points, cell with vacuum) on 16 vCPUs (AMD EPYC), summing to 1.7 min.", "Together these used 2.5 vCPU-hours.", "These runs were for 3 cuts of its faces together."]}}